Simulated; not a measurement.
{"formula": "NbO2", "space_group": "I4_1/a", "property": "relaxed structure and ground state", "method": {"name": "rVV10", "program": "VASP 6.6.1", "in_general": "The crystal is relaxed with density functional theory in VASP, a plane-wave PAW code, using rVV10, a nonlocal van der Waals functional, with spin. DFT starts from a learned potential's guess (PET-MAD or PET-OMat) where that lies near the starting structure, and from the starting structure too where the guess goes far. A few collinear magnetic orders are tried wherever a moment survives, and the relaxation keeps the starting symmetry unless such an order lowers it. All this is at 0 K, for perfectly ordered crystals, without zero-point energy, spin–orbit coupling or a Hubbard U. VASP gives the energies, forces and stresses, and our own optimiser moves the atoms and the cell, with the stress corrected for the finite cutoff."}, "values": {"volume_Å3_per_atom": 12.14, "density_g_per_cm3": 5.69, "formation_energy_eV_per_atom": -2.754, "band_gap_eV": 0.44, "least_direct_gap_eV": 0.57, "magnetic_order": "none"}, "structure": {"origin_choice": 2, "cell": {"a": 13.83, "c": 6.095}, "sites": [["Nb", "16f", 0.114, 0.124, 0.4747], ["Nb", "16f", 0.1251, 0.3837, 0.2215], ["O", "16f", 0.0129, 0.3739, -0.0131], ["O", "16f", 0.0265, 0.3759, 0.5046], ["O", "16f", 0.1249, 0.0237, 0.7482], ["O", "16f", 0.1252, 0.0129, 0.258]], "relaxed_in": "rVV10", "starting_structure": "a measured one from the Crystallography Open Database", "before_relaxation": {"space_group": "I4_1/a", "origin_choice": 2, "cell": {"a": 13.7, "c": 5.987}, "sites": [["Nb", "16f", 0.118, 0.125, 0.483], ["Nb", "16f", 0.125, 0.383, 0.234], ["O", "16f", 0.014, 0.37, 0.001], ["O", "16f", 0.029, 0.375, 0.501], ["O", "16f", 0.124, 0.03, 0.743], ["O", "16f", 0.132, 0.016, 0.253]]}}, "measured": ["Measured at an unlisted temperature: a = 13.700 Å and c = 5.987 Å (Arkiv foer Kemi 19, 435, 1962; COD 1538349). The relaxed volume is 3.8% larger. In the measured cell, the relaxed fractional coordinates put every atom within 0.11 Å of its measured place."], "notes_on_the_results": {"notes": ["Relaxed NbO₂: space group I4_1/a, 48 atoms in the primitive cell, 12.14 Å³ per atom, 5.69 g/cm³", "Neighbours: Nb1 has 6 O at 1.95 to 2.17 Å and 1 Nb at 2.73 Å [NbO₆ octahedron, uneven bonds, angles 79 to 99°]. Nb2 has 6 O at 1.95 to 2.21 Å and 1 Nb at 2.73 Å [NbO₆ octahedron, uneven bonds, angles 78 to 97°]. O1 has 3 Nb (1 at 2.03, 1 at 2.04 and 1 at 2.11 Å). O2 has 3 Nb (1 at 1.95, 1 at 2.16 and 1 at 2.20 Å). O3 has 3 Nb (1 at 1.95, 1 at 2.17 and 1 at 2.21 Å). O4 has 3 Nb (1 at 2.03, 1 at 2.07 and 1 at 2.09 Å).", "Formation energy: −2.754 eV per atom, from bcc Nb (space group Im-3m) and O₂ molecules.", "Magnetism: no moments. No lower state came from starting with parallel or opposed spins.", "Band gap (rVV10): 0.44 eV, indirect, from a point near k = (0, 0, 0.5) to Γ. The least direct gap is 0.57 eV, at a point near k = (0, 0, 0.11). Here k is in the reciprocal axes of the conventional cell."]}, "run_times": {"this_calculation": ["The learned potential PET-MAD, first guess at the structure, which DFT may not use (48 atoms): 16 s on 4 vCPUs (Intel Xeon).", "VASP, rVV10 single point, 5 runs (48 atoms): from 3.0 min (24 k-points, light settings) to 17 min (24 k-points, spin-polarised, light settings) on 32 vCPUs, summing to 42 min.", "The learned potential PET-OMat, finite-difference Hessian to precondition DFT's relaxation (48 atoms): 14 s on 4 vCPUs (Intel Xeon).", "VASP, rVV10 relaxation (48 atoms, 24 k-points, 5 steps): 18 min on 32 vCPUs (AMD EPYC).", "VASP, rVV10 single point with band energies (48 atoms, 45 k-points, bands at 58 k-points): 26 min on 32 vCPUs (AMD EPYC).", "Together these used 46 vCPU-hours."]}}